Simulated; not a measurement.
{"formula": "SrPtSi", "space_group": "P2_13", "property": "Seebeck coefficient against doping and temperature", "of": {"carriers": "holes"}, "method": {"name": "Boltzmann equation at a constant relaxation time, on r²SCAN's bands with spin–orbit coupling", "program": "The DFT code and BoltzTraP2 26.3.1", "known_error": "In our tests on six undoped semimetals at 300 K, it had the wrong sign in four, and missed the measured coefficients by 9 to 177 μV/K. In later tests with the DFT code on ScAs and WSi₂, whose bands overlap by over 1 eV, it had the right signs, and missed their small coefficients by up to 7 μV/K. Our only test on a doped crystal whose bands overlap by over 0.1 eV in r²SCAN was Cu₃SbSe₄, which is really a semiconductor, and there it missed measured coefficients by up to 340 μV/K."}, "notes": ["Each mass is that of one parabolic band with as many holes and the same conductivity or Seebeck coefficient. Those are of the holes alone, and count the undoped crystal's own among them.", "While one sign of carrier conducts, the coefficient depends on how the relaxation time changes with energy, and not on its length. The second set of values has scattering in proportion to the density of states, which in doped crystals missed measurements by more, nearly always falling short, and sometimes had the wrong sign. Among undoped semimetals it had the measured sign in CoSi, NbP, NbAs, TaAs and ScAs, but on r²SCAN's bands not in Fe₂VAl.", "Doping only moves the Fermi level in the static crystal's bands, which is crude at 10²¹ per cm³. Phonon drag and polarons are left out, and whether the crystal can be so doped or so heated isn't calculated."], "caution": "Some of these results are doubtful; see the notes after them.", "values": {"net_doping_per_cm3": [1e+18, 1e+19, 1e+20, 1e+21], "seebeck_coefficient_microvolt_per_K": {"300 K": [7, 7, 7, 7], "600 K": [14, 14, 14, 15], "900 K": [21, 21, 21, 22]}, "seebeck_coefficient_with_scattering_by_density_of_states_microvolt_per_K": {"300 K": [-1, -1, -1, -3], "600 K": [-1, -1, -1, -6], "900 K": [0, 0, -1, -8]}, "conductivity_over_relaxation_time_1e18_per_ohm_m_s": {"300 K": [140, 140, 140, 160], "600 K": [140, 140, 140, 160], "900 K": [140, 140, 140, 150]}, "undoped_seebeck_coefficient_microvolt_per_K": {"300 K": 7, "600 K": 14, "900 K": 20}, "undoped_seebeck_coefficient_with_scattering_by_density_of_states_microvolt_per_K": {"300 K": -1, "600 K": -1, "900 K": 0}, "undoped_conductivity_over_relaxation_time_1e18_per_ohm_m_s": {"300 K": 140, "600 K": 140, "900 K": 140}, "undoped_carriers_of_each_sign_per_cm3": {"300 K": 1.2e+21, "600 K": 1.2e+21, "900 K": 1.2e+21}, "fermi_level_below_the_valence_band_top_eV": {"300 K": [0.76, 0.76, 0.77, 0.88], "600 K": [0.75, 0.76, 0.77, 0.87], "900 K": [0.75, 0.75, 0.76, 0.87]}, "conductivity_mass_in_electron_masses": {"300 K": [0.39, 0.39, 0.39, 0.44], "600 K": [0.39, 0.39, 0.4, 0.45], "900 K": [0.41, 0.41, 0.41, 0.46]}, "seebeck_mass_in_electron_masses": {"300 K": [0.77, 0.77, 0.77, 0.85], "600 K": [0.78, 0.78, 0.79, 0.86], "900 K": [0.79, 0.79, 0.8, 0.87]}, "highest_power_factor_over_relaxation_time_1e10_W_per_m_K2_s": {"300 K": 0.84, "600 K": 3.3, "900 K": 7.2}, "doping_at_that_power_factor_per_cm3": {"300 K": 1e+21, "600 K": 1e+21, "900 K": 1e+21}, "seebeck_coefficient_at_that_power_factor_microvolt_per_K": {"300 K": 7, "600 K": 15, "900 K": 22}, "overlap_of_these_bands_eV": 1.19}, "structure": {"cell": {"a": 6.51}, "sites": [["Sr", "4a", 0.1184, 0.1184, 0.1184], ["Pt", "4a", 0.8385, 0.8385, 0.8385], ["Si", "4a", 0.409, 0.409, 0.409]], "relaxed_in": "r²SCAN", "starting_structure": "a calculated one from the Materials Project"}, "ground_state": {"method": "r²SCAN", "program": "dft", "energy_above_hull_meV_per_atom": 0, "magnetic_order": "none"}, "notes_on_the_results": {"notes": ["The undoped crystal's own electrons and holes change the coefficient by 10 μV/K or more up to 10²¹ per cm³ at 300 K, up to 10²¹ at 600 K and up to 10²¹ at 900 K, and the second set's often at heavier doping and lower temperature too. Those values hang on the overlap, and on giving electrons and holes the same relaxation time. HSE06 gives these bands no gap.", "The bands have an overlap of 1.19 eV, against an overlap of 1.03 eV without spin–orbit coupling. A narrow gap or an overlap can change much with the method, and these results with it.", "Within 0.3 eV of their top, the valence bands have maxima at R (one valley). Valleys with a barrier of under 15 meV between them count as one.", "BoltzTraP2 interpolated the bands from 573 k-points that symmetry leaves distinct, and misses further points in and around the overlap by about 4 meV.", "If the real crystal has a gap, even HSE06 may leave it too narrow or closed, since the structure was relaxed without one, which can move the bonds that set it.", "The undoped values hang on the overlap, and the coefficient above all on the assumption that electrons and holes have the same relaxation time. At 300 and 600 K the two sets disagree even in its sign, so the bands alone don't settle it.", "The highest power factor is sought among the dopings of 10¹⁷ to 10²¹ per cm³ that give the coefficient the carriers' own sign, and leave the Fermi level within 0.5 eV of the overlap. At 300, 600 and 900 K it is still rising at one of those limits. At 300, 600 and 900 K its coefficient is under 100 μV/K in size, so the carriers' own conduction of heat would leave a poor thermoelectric."]}, "run_times": {"this_property": ["r²SCAN+SOC single point with band energies, 4 runs (12 atoms, 250 k-points): from 27 s (bands at 15 k-points) to 2.5 min (bands at 250 k-points) on 16 vCPUs (AMD EPYC), summing to 6.3 min.", "BoltzTraP2, band interpolation and Boltzmann transport (12 atoms, 22 bands, 573 irreducible k-points): 11 s on 4 vCPUs (Intel Xeon).", "BoltzTraP2, band interpolation and search for valleys (12 atoms, 22 bands, 573 irreducible k-points): 8 s on 4 vCPUs (Intel Xeon).", "Together these used 1.7 vCPU-hours."]}}